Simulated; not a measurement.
{"formula": "CuBO2", "space_group": "I-42d", "property": "dielectric response", "method": {"name": "r²SCAN perturbation theory, at 0 K", "program": "dft", "known_error": "In our tests against measurements, in r²SCAN, electronic permittivities under 5, in transition metals' compounds, were typically 10% off (4 crystals), and static ones under 20 were 4% off (85, mostly measured at room temperature)."}, "notes": ["In our tests on crystals that have gaps under 1.5 eV and no Pb or Bi, the electronic permittivity was up to 40% off.", "Our six compounds of Cu had electronic permittivities 15 to 38% too high.", "The indices and the reflectance, at normal incidence, hold well below the gap and above the vibrations, and the polarisability is by Clausius and Mossotti's relation. A single permittivity is a mean over directions, and the single index and the reflectance follow from the mean electronic permittivity. The principal indices are listed lowest first, and the birefringence is their spread.", "Tensors have x along a and y in the plane of a and b, and a Born tensor is that of the atom at its site's listed position, with a row for each direction of the field.", "The listed frequencies are harmonic, at Γ and transverse, with each degenerate set given once. Stability away from Γ wasn't calculated.", "The static permittivity is for a cell that keeps its shape, so it leaves out any part from a piezoelectric strain.", "The remaining notes are on the crystal's structure and ground state.", "r²SCAN binds monovalent Cu in oxides too weakly against divalent Cu and the metal, by about 0.1 eV for each Cu atom in our test against measurement. So it makes Cu₂O unstable against CuO and Cu, though the real one is stable.", "r²SCAN puts Cu's and Ag's filled d levels too high, so such a compound's gap is typically 0.8 to 1.5 eV too narrow, and can close."], "caution": "Some of these results are doubtful; see the notes after them.", "structure": {"cell": {"a": 4.326, "c": 6.856}, "sites": [["Cu", "4a", 0, 0, 0], ["B", "4b", 0, 0, 0.5], ["O", "8d", 0.3694, 0.25, 0.125]], "relaxed_in": "r²SCAN", "starting_structure": "a guess, made by putting other elements into a known structure and scaling its cell"}, "values": {"static_permittivity": 10.3, "electronic_permittivity": 4.32, "ionic_permittivity": 6.02, "refractive_index": 2.08, "principal_refractive_indices": [2.074, 2.074, 2.087], "birefringence": 0.013, "reflectance_below_the_gap": 0.123, "electronic_polarisability_Å3_per_formula_unit": 4.02, "static_permittivity_tensor": [[9.93, 0, 0], [0, 9.93, 0], [0, 0, 11.2]], "electronic_permittivity_tensor": [[4.3, 0, 0], [0, 4.3, 0], [0, 0, 4.35]], "born_charges_e": [{"site": "Cu", "mean": 1.17, "tensor": [[1.24, 0, 0], [0, 1.24, 0], [0, 0, 1.02]]}, {"site": "B", "mean": 2.79, "tensor": [[2.77, 0.02, 0], [-0.02, 2.77, 0], [0, 0, 2.82]]}, {"site": "O", "mean": -1.98, "tensor": [[-1.68, 0, 0], [0, -2.33, 0.51], [0, 0.56, -1.92]]}], "infrared_active_frequencies_cm-1": [108, 147, 213, 346, 606, 696, 800, 804, 885], "permittivity_that_each_adds": [0.0, 1.07, 1.85, 0.04, 0.58, 0.52, 0.69, 0.62, 0.65], "other_optical_frequencies_cm-1": [109, 513, 546, 604, 879, 940], "highest_polar_longitudinal_frequency_cm-1": 1062}, "ground_state": {"method": "r²SCAN", "program": "dft", "energy_above_hull_meV_per_atom": 232, "magnetic_order": "none"}, "notes_on_the_results": {"notes": ["The least direct gap is only 1.28 eV in r²SCAN, whose gaps are usually too narrow, so the electronic permittivity and the figures that follow from it may be too large. In our tests r²SCAN's ε∞ was 7% above measurement in GaAs, but 29% in Cu₂O, whose band edge has d states.", "Of the 6.02 that the ions add to the mean permittivity, 1.85 comes from the vibration at 213 cm⁻¹ (kinetic energy 47% O, 40% Cu and 13% B), 1.07 from that at 147 cm⁻¹ (45% O, 40% Cu and 14% B) and 0.69 from that at 800 cm⁻¹ (54% O and 46% B). The polar vibrations' mean frequency, weighted by what each adds and taken over inverse squares, is 250 cm⁻¹.", "The lowest optical vibration's kinetic energy is 91% Cu, and the highest one's 100% O."]}, "run_times": {"this_property": ["r²SCAN DFPT Γ-point phonons, permittivity and Born charges with their ground state (8 atoms, 7×7×7 k-mesh, further k-points of its own for the field's response): 22 s on 16 vCPUs (AMD EPYC)."]}}